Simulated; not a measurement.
{"formula": "Pd8CuAu3", "space_group": "P1", "property": "plasma frequency and Fermi velocity", "method": {"name": "r²SCAN", "program": "The DFT code and BoltzTraP2 26.3.1", "known_error": "In our tests on 28 metals, its plasma frequencies missed the measured ones by 13% in the median and were mostly too high, most of all in the magnets Fe and FeSn, at 1.7 and 2.6 times the measured."}, "notes": ["BoltzTraP2 interpolated the bands from 12826 irreducible k-points. The sums over the Fermi surface are at 300 K, without spin–orbit coupling. The plasma frequency is Drude's, unscreened. All electrons are taken to have one mean free path λ, which isn't calculated. Correlations that make electrons heavier are left out.", "These are the figures of the magnetic order that is given, and can change much with that order."], "caution": "The crystal's structure or ground state is in some doubt; see the notes after the results.", "values": {"plasma_frequency_eV": 4.38, "rms_fermi_velocity_1e5_m_per_s": 3.25, "resistivity_times_mean_free_path_1e-16_ohm_m2": 11.4, "lowest_plasma_frequency_eV": 3.98, "highest_plasma_frequency_eV": 4.84, "resistivity_times_mean_free_path_along_best_axis_1e-16_ohm_m2": 9.65, "resistivity_times_mean_free_path_along_worst_axis_1e-16_ohm_m2": 13.1, "spin_polarisation_of_current_percent": 34}, "structure": {"cell": {"a": 4.832, "b": 6.256, "c": 6.83, "alpha": 68.2, "beta": 89.98, "gamma": 74.78}, "sites": [["Pd", "1a", 0, 0, 0], ["Pd", "1a", 0.0723, 0.2551, 0.5771], ["Pd", "1a", 0.167, 0.4976, 0.1688], ["Pd", "1a", 0.2451, 0.7521, 0.7504], ["Pd", "1a", 0.3233, 0.0116, 0.3277], ["Pd", "1a", 0.4171, 0.2502, 0.9213], ["Pd", "1a", 0.4935, 0.505, 0.4955], ["Pd", "1a", 0.5782, 0.7478, 0.0859], ["Cu", "1a", 0.7433, 0.2563, 0.2486], ["Au", "1a", 0.6563, 0.0104, 0.6623], ["Au", "1a", 0.8303, 0.4945, 0.842], ["Au", "1a", 0.9099, 0.7608, 0.4103]], "relaxed_in": "r²SCAN", "starting_structure": "a calculated one from the Alexandria database"}, "ground_state": {"method": "r²SCAN", "program": "dft", "energy_above_hull_meV_per_atom": 18, "magnetic_order": "ferromagnetic", "kind_of_order_is_decided_in_this_method": false}, "notes_on_the_results": {"notes": ["The plasma frequency is 4.84 eV at 20° from c, 4.26 at 20° from the normal to the bc plane and 3.98 at 17° from [11−1], with a root mean square of 4.38.", "The resistivity times λ is 9.65 × 10⁻¹⁶ Ω m² at 9° from c, 11.9 at 18° from [1−10] and 13.1 at 20° from [11−1], with a harmonic mean of 11.4.", "The mean plasma frequency is 3.59 eV for the majority spin and 2.51 eV for the minority spin, which add in squares. In these sums the two spins have 0.26 and 0.80 states per eV and atom, with root-mean-square velocities of 5.37 and 2.15 × 10⁵ m/s. With one relaxation time, the current's spin polarisation is 34%, in favour of the majority spin.", "The remaining notes are on the crystal's structure and ground state.", "The magnetic order is undecided, since the lowest states are too close to rank with confidence. DFT often gives a metal weak moments that the real one lacks, so this one's may not be real."]}, "run_times": {"this_property": ["r²SCAN single point with band energies, 60 runs (12 atoms, 560 k-points, spin-polarised): from 96 s (bands at 355 k-points) to 3.7 min (bands at 366 k-points) on 16 vCPUs, summing to 2.4 h.", "BoltzTraP2, band interpolation and Boltzmann transport, 3 runs (12 atoms, 24 bands): from 19 s (211 irreducible k-points) to 33 s (1,681 irreducible k-points) on 4 vCPUs (Intel Xeon), summing to 78 s.", "BoltzTraP2, band interpolation and Boltzmann transport, 2 runs (12 atoms, 24 bands): 72 s (4,618 irreducible k-points) and 8.5 min (12,826 irreducible k-points) on 32 vCPUs (AMD EPYC).", "Together these used 44 vCPU-hours."]}}